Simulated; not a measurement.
{"formula": "EuMg(CO3)2", "space_group": "R-3", "property": "Mössbauer parameters", "of": {"nucleus": "151Eu"}, "method": {"name": "r²SCAN", "program": "dft", "known_error": "In our tests its isomer shifts missed 26 measured ones by 1.3 mm/s on average, of a range of 14."}, "notes": ["The parameters are for atoms at rest. Velocities are for the γ ray of 21.54 keV. The coupling is eQVzz, for the ground level's tabulated quadrupole moment Q of +903 mb (Stone, IAEA, INDC(NDS)-0833, 2021).", "The isomer shift is against EuF₃, from the density at the nucleus by a straight line that is fitted to the measured shifts of 26 sites. It spreads the shifts of Eu(II) about half as widely again as they are measured. For Eu(III) it has held only in oxides and a fluoride. Beside Cl and Br, r²SCAN left that ion partly divalent, and its shift 4 mm/s too low. We haven't compared this nucleus's calculated couplings with measured ones.", "Spin–orbit coupling is left out, which can move the gradients at and beside Eu. In our tests it moved some heavy elements' by next to nothing, and Bi's in Bi₂Se₃ by over half.", "The gradients are those of the magnetic state, whose order, uneven filling of the orbitals or slight distortion can give a site a gradient or an asymmetry that the structure's symmetry forbids.", "The line was fitted to shifts from −13.6 to +0.8 mm/s, so one outside that range may be further off.", "The remaining notes are on the crystal's structure and ground state.", "r²SCAN can make the volume of a compound of divalent Eu 5% too small.", "r²SCAN puts europium's filled 4f states too high, so the real gap may be much wider than r²SCAN's.", "r²SCAN can choose the wrong magnetic order, or give one to a crystal that really has none."], "caution": "The crystal's structure or ground state is in some doubt; see the notes after the results.", "structure": {"cell": {"a": 4.91, "c": 16.433}, "sites": [["Eu", "3a", 0, 0, 0], ["Mg", "3b", 0, 0, 0.5], ["C", "6c", 0, 0, 0.2398], ["O", "18f", 0.0467, 0.4401, 0.9081]], "relaxed_in": "r²SCAN", "starting_structure": "a calculated one from the Open Quantum Materials Database"}, "values": {"sites": {"Eu": {"isomer_shift_mm_per_s": -14.6, "quadrupole_coupling_mm_per_s": -6.92, "Vzz_1e21_V_per_m2": -5.5, "asymmetry": 0, "Vzz_axis": "along c"}}}, "ground_state": {"method": "r²SCAN", "program": "dft", "energy_above_hull_meV_per_atom": 13, "magnetic_order": "ferromagnetic", "kind_of_order_is_decided_in_this_method": false}, "notes_on_the_results": {"notes": ["No hyperfine field is given, since in our tests at Eu and Gd its contact part was 3 to 8 times the whole measured field.", "The remaining notes are on the crystal's structure and ground state.", "The magnetic order is undecided, since the lowest states are too close to rank with confidence.", "The gap depends on the order: in r²SCAN and on the same k-points, another state, with opposed spins and no net moment, has a gap that is 0.11 eV wider."]}, "run_times": {"this_property": ["r²SCAN single point with electric field gradients (10 atoms, 8×8×8 k-mesh, spin-polarised): 17 s on 16 vCPUs (Intel Xeon)."]}}